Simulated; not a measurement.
{"formula": "SrAlSi", "space_group": "P-6m2", "property": "optical response and colour of a metal", "method": {"name": "r²SCAN", "program": "dft", "known_error": "In our tests on 21 metals, its reflectance near 633 nm missed the measured one by 4 percentage points in the median, but by 19 to 28 in copper, TiN and AuAl₂, and in an earlier test by 38 in VN."}, "notes": ["The spectrum is that of independent particles, without local fields or spin–orbit coupling. The free electrons' damping isn't calculated, but taken as 0.1 eV. The transitions between bands are smeared by 0.1 eV, and their lifetimes, which would smooth peaks and dips, are left out.", "A reflectance is a flat surface's at normal incidence, and the colour is that of its mirror reflection in daylight. They and ε are means over polarisations. The film is free-standing and has that mean ε, and the sunlight is AM1.5G. The sphere is far smaller than the wavelength, and a value for a range is a mean over photon energy. The dip is the lowest clear local minimum from 390 to 750 nm, and its place is only rough.", "The lowest plasmon is taken as the first energy at which ε₁ rises through zero with an ε₂ under 2, or under 5 if that zero is sharp. The strongest peak of energy loss can lie far higher. Over 8 eV ε₁ often grazes zero, so the plasmon can be many eV wide, and another zero could have counted. Its energy hasn't been tested against measurement."], "structure": {"cell": {"a": 4.257, "c": 4.763}, "sites": [["Sr", "1a", 0, 0, 0], ["Al", "1d", "1/3", "2/3", 0.5], ["Si", "1f", "2/3", "1/3", 0.5]], "relaxed_in": "r²SCAN", "starting_structure": "a calculated one from the Materials Project"}, "values": {"unscreened_plasma_energy_of_free_electrons_eV": 3.98, "least_unscreened_plasma_energy_over_polarisations_eV": 3.23, "polarisation_of_plasmon_and_onset": "across c", "lowest_plasmon_eV": 12.64, "interband_onset_eV": 0.8, "reflectance_percent": {"450 nm": 40, "550 nm": 38, "633 nm": 29, "650 nm": 27}, "permittivity_at_633_nm": {"ε1": 8.6, "ε2": 5.0}, "dip_in_reflectance": {"wavelength_nm": 690, "reflectance_percent": 25}, "interband_ε2": {"0.5 eV": 0.0, "0.75 eV": 0.56, "1 eV": 19, "1.25 eV": 9.9, "1.5 eV": 5.6, "2 eV": 5.3, "3 eV": 11, "5 eV": 6.2}, "colour_CIELAB": {"L*": 67, "a*": -7, "b*": -3, "C*": 7}, "sunlight_absorbed_by_an_opaque_piece_percent": 58, "daylight_through_a_10_nm_film_percent": 42, "width_of_hyperbolic_range_eV": 0.12, "absorption_of_a_small_sphere_in_water_um2_per_um3": {"400 to 700 nm": 12, "700 to 1350 nm": 12}, "mean_interband_ε2_from_800_to_2500_nm": 7.7}, "ground_state": {"method": "r²SCAN", "program": "dft", "energy_above_hull_meV_per_atom": 0, "magnetic_order": "none"}, "notes_on_the_results": {"notes": ["The free electrons' plasma energy is 3.98 eV (4.3 across c and 3.2 along c). The plasmon is given for light polarised across c, where the crystal conducts best. That polarisation's ε₁ first rises through zero at 0.90 eV, but with an ε₂ of 8.0 that is too damped to count as a plasmon. The lowest zero that is sharp, or has little loss, is the plasmon at 12.64 eV. By axis, the lowest plasmons are: none under 8 eV (a zero at 0.90 eV is too damped) across c and 0.67 eV along c.", "Up to 8 eV, the mean ε₂ of the transitions between bands has local peaks of 20 at 1.1 eV, 16 at 2.7 eV and 17 at 3.6 eV. For light polarised across c, the ε₂ of the transitions between bands first reaches 1 at 0.80 eV. A clear window, in which it stays under 1 just above the plasmon, is looked for only where the plasmon lies under 5 eV.", "At 633 nm, depending on the polarisation, it reflects 30% across c and 27% along c, a contrast of 3 points.", "Between 0.5 and 5 eV, a small sphere of it in water absorbs with its most prominent peak at 1.56 eV, where its cross-section for each volume is 15 μm² per μm³ and ε is −2.2 + 6.0i for the polarisation that absorbs most. By 5 eV that cross-section has risen further, to 80. The sphere's plasmon needs ε₁ near −3.5 and a small ε₂.", "From 0.71 eV to 0.83 eV the crystal is hyperbolic: ε₁ is negative for one polarisation and positive for another, and in both larger in size than ε₂. The loss matters least at 0.76 eV, where ε is −13 + 4.5i across c and 10 + 3.7i along c. Its lower end is set by the positive ε₁, where ε is 3.2 + 3.2i along c. Its upper end is set by the negative ε₁, where ε is −4.7 + 5.1i across c."]}, "run_times": {"this_property": ["r²SCAN single point with independent-particle optics (3 atoms, 900 k-points, 27 empty bands): 18 s on 4 vCPUs (AMD EPYC)."]}}